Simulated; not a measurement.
{"material": "amorphous Ta₆₈Zr₁₈Al₁₄ oxide", "nominal_atomic_percent": {"Al": 4.28, "O": 69.42, "Ta": 20.8, "Zr": 5.5}, "how_its_cells_were_made": "The learned potential PET-MAD-S 1.6 cooled 6 melts of about 100 atoms (starting temperature 4100 to 4500 K) at 90 to 99 K/ps, with its pressure corrected to DFT's, to 45% of their starting temperature, and then to 300 K in a few ps. VASP, in r²SCAN+rVV10 without spin, then relaxed each glass's atoms and volume at 0 K. Springs kept the hot anions from pairing. So fast a quench leaves more disorder than a real glass has, and the composition may really crystallise or unmix.", "cell": "Number 1 of 6. One cell's values scatter about the glass's.", "atoms_in_the_cell": {"Al": 4, "O": 68, "Ta": 20, "Zr": 6}, "structure": {"method": "A learned potential's quench, last relaxed in r²SCAN+rVV10 by our DFT code.", "cubic_cell_side_angstrom": 11.053, "positions_angstrom": {"Al": [[7.15, 8.17, 5.25], [10.51, 0.79, 10.62], [6.34, 5.45, 0.1], [3.73, 4.36, 1.75]], "O": [[0.47, 2.15, 11.05], [1.96, 4.47, 1.58], [1.38, 11.0, 6.56], [9.05, 5.3, 9.02], [2.87, 10.1, 2.05], [6.33, 3.78, 3.21], [0.25, 3.93, 8.94], [8.56, 10.98, 7.6], [7.91, 3.25, 7.42], [0.24, 7.5, 9.62], [5.43, 1.82, 8.04], [7.06, 9.86, 4.83], [0.42, 0.4, 1.9], [0.49, 4.73, 6.25], [0.01, 0.04, 9.06], [4.61, 5.06, 0.34], [8.99, 1.67, 10.37], [2.44, 2.65, 7.22], [5.25, 3.44, 5.71], [2.86, 8.57, 5.13], [3.29, 5.82, 5.46], [7.61, 10.03, 10.45], [2.07, 5.7, 10.46], [9.11, 10.14, 2.82], [4.07, 2.75, 2.24], [5.55, 9.74, 8.33], [6.85, 1.76, 4.39], [6.67, 6.36, 9.72], [3.61, 0.48, 9.56], [5.04, 4.06, 8.99], [6.29, 5.48, 7.2], [8.71, 3.08, 2.05], [2.36, 8.97, 8.18], [0.67, 9.56, 3.54], [8.82, 7.76, 0.77], [4.53, 8.16, 2.76], [9.03, 5.82, 6.67], [4.11, 7.37, 9.56], [2.74, 3.23, 4.79], [9.47, 3.82, 5.11], [5.38, 0.32, 3.01], [5.85, 7.07, 4.63], [0.8, 1.43, 4.41], [5.87, 1.89, 10.87], [10.21, 10.18, 0.29], [10.49, 2.0, 7.02], [10.28, 10.44, 5.38], [0.54, 7.84, 1.34], [0.13, 7.22, 5.33], [8.64, 7.53, 4.6], [6.81, 9.47, 2.13], [1.78, 9.68, 10.72], [7.64, 0.74, 1.59], [8.09, 5.24, 3.84], [7.24, 8.03, 6.99], [7.39, 4.09, 0.05], [2.91, 3.23, 10.18], [10.69, 5.59, 3.21], [2.91, 5.23, 7.92], [4.84, 9.63, 0.19], [9.05, 1.29, 3.92], [2.17, 6.78, 3.07], [10.81, 5.2, 0.4], [6.67, 6.34, 1.59], [8.65, 7.91, 9.04], [3.78, 0.8, 5.1], [10.84, 9.16, 7.42], [4.4, 5.43, 3.04]], "Ta": [[8.19, 3.18, 3.82], [6.31, 5.73, 3.26], [4.81, 9.8, 1.99], [2.22, 1.46, 5.74], [8.43, 9.55, 0.99], [10.36, 0.18, 7.18], [10.64, 0.24, 3.62], [7.7, 2.29, 0.46], [3.62, 7.15, 4.2], [0.84, 6.02, 1.92], [6.07, 3.54, 7.35], [1.14, 9.7, 1.5], [7.66, 6.41, 8.09], [7.37, 0.05, 3.48], [4.47, 2.1, 9.64], [9.73, 6.05, 4.89], [1.1, 3.82, 10.56], [2.31, 4.42, 6.32], [0.79, 9.17, 9.07], [3.69, 5.59, 9.61]], "Zr": [[7.49, 9.57, 8.49], [9.71, 6.64, 10.38], [0.9, 8.99, 5.56], [4.76, 2.29, 3.99], [9.88, 3.94, 7.39], [3.99, 9.48, 9.41]]}}, "density": {"method": "The volume that VASP's r²SCAN+rVV10 gave after the learned potential's quench.", "known_error": "It was 4% from the measured density (root mean square) in 45 oxide glasses and dense films.", "g_per_cm3": 6.59}, "thermal_conductivity": {"method": "Calculated by the harmonic theory of Allen and Feldman, in r²SCAN+rVV10 without spin, by our plane-wave PAW DFT code. That relaxed the cell's atoms again at its volume, to 0.003 eV/Å, and found its force constants by perturbation theory, at 500 eV and Γ. They were interpolated to 4×4×4 wavevectors, with the long-ranged forces of the Born charges. A mode's diffusivity sums its couplings to the others by the heat flux, and we gave that sum's delta function a Gaussian's standard deviation of 1.2 meV, which is four spacings of the lower half of the modes. The modes have Bose–Einstein statistics, and the structure is frozen at every temperature. Anharmonicity, the long free paths of sound waves, any electrons' heat and a film's interfaces are left out.", "known_error": "It usually reads low, and it failed its check on films. For about 55 bulk oxide glasses at room temperature, it gave a median 0.8 of the measured value, and 0.65 to 1.1 for eight in ten. About a quarter of those were measured as diffusivities, which we multiplied by our own heat capacities. For 19 oxide and nitride films the median was 0.8 too, but that range was 0.5 to 1.6, and it predicted the changes between one laboratory's films no better than assuming none. In–Zn and In–Ga–Zn oxides read 0.45 to 0.75, and no oxide of Hf or Zr could be checked. Other temperatures are nearly unchecked, and the cold values can be much lower still, as Si₃N₄'s was at 100 K.", "cautions": ["Some of these results are doubtful; see the notes after them."], "at_300_k_w_per_m_k": 0.674, "along_x_y_and_z_at_300_k_w_per_m_k": [0.747, 0.614, 0.661], "by_temperature_w_per_m_k": {"100 K": 0.35, "150 K": 0.468, "200 K": 0.556, "250 K": 0.623, "300 K": 0.674, "400 K": 0.744, "500 K": 0.786, "600 K": 0.813}, "notes_on_the_results": {"cautions": ["In this cell, some interpolated modes away from Γ are imaginary, and are left out."]}}, "dielectric_response": {"method": "Perturbation theory in r²SCAN+rVV10 by our DFT code, on a shifted 2×2×2 mesh, with the ions' part from the harmonic modes at Γ. One soft mode can dominate that part in a cell.", "known_error": "These weren't themselves checked against measurements. In 356 oxide cells both constants were a median 2% above those of a method in VASP, whose static constant erred by about 25% against measured oxides. That one was 1.6 to 1.8 times too high for five of nine films with much La or Zr, and only 0.4 to 0.6 of the four highest measured constants, those of Nb₂O₅, SrTa₂O₆, LaLuO₃ and a bismuth borate.", "electronic_dielectric_constant": 4.0, "static_dielectric_constant": 17.2, "mean_born_charges_e": {"Al": 3.22, "O": -2.36, "Ta": 5.74, "Zr": 5.49}}, "run_times": ["r²SCAN+rVV10 relaxation, perturbation theory with a field and Allen–Feldman sums in our DFT code (98 atoms): 544 s on 16 vCPUs (AMD EPYC)."]}